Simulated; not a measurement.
{"film": "amorphous Ga–Zn oxide (Ga:Zn = 2:1)", "defect": "an oxygen vacancy", "method": "Plane-wave PAW DFT in VASP 6.6.1, with the potentials In_d, Ga_d_GW, Zn, O and H, at 450 eV, in a periodic amorphous cell of about 72 metal atoms, made self-consistent at the one k-point (¼, ¼, ¼). Each run begins with a rough one in PBEsol, which in a charged cell gives a BRMIX warning, as it starts from neutral atoms. Every run is a single point at a structure that r²SCAN relaxed in our DFT code, in a cell that a learned potential had quenched. A defect's structure is a minimum from a search about one site. It needn't be the lowest there, nor its charge the stable one. The cell has one defect for about 100 O, and a uniform background cancels any charge. Its O are matched to the perfect film's by the least movement, which also names any vacant site, and a distance from the defect is from the nearest of that site and its H. r²SCAN and LAK are meta-GGAs, and HSE06 is a screened hybrid. A shift is a core electron's binding energy, as XPS sees it, less its element's mean in the perfect cell. An initial-state shift has no hole, and is that of the depth of r²SCAN's 1s level, for the metals too. A shift with the hole comes from the cost in total energy of taking an electron from one atom's O 1s, In 3d, Ga 2p or Zn 2p shell and out of the cell, while the valence electrons relax, without spin, and the atoms and the other core electrons are held. That cost less the 1s level's depth is set against its mean over eight O, or two atoms of that metal, drawn at random from the perfect cell, and the difference is added to the initial-state shift. A defect's cell is aligned with the perfect one on the levels of the half of the atoms that lie furthest from the defect. The atoms described are any hydroxyl's O, the nearest metal to any H on metal and, where electrons are trapped, the nearby metal or pair of metals whose spheres gain most s electrons in r²SCAN. Beside an H, those must also match the metals that hold the electrons in our DFT code. If that leaves no O or no metal, the most changed one is added, which is that within 4 Å whose 1s level the defect moves most, up or down. In, Ga and Zn count as bonded to O within 2.65, 2.35 and 2.5 Å, and to H within 2.45, 2.2 and 2.25, and H to O within 1.3.", "film's_making": "The film is modelled by 8 cubic, periodic and stoichiometric cells of 168 atoms, with no surface and no hydrogen of their own. A learned potential cooled each from a melt, at 10 K/ps from 1,900 to 700 K, at no pressure. r²SCAN relaxed the cells to zero pressure, though a cube keeps a shear stress of about 1 GPa, and aged them: it put a vacancy (neutral, and +2) or a proton at each O, or a hydride beside each metal atom, relaxed, undid that and relaxed again, and kept any form that was over 0.04 eV lower with no O–O or metal–metal bond. A wider search can still find lower ones. A sputtered or ALD film isn't made so, and its structure may differ.", "known_errors": "An initial-state shift can have the wrong sign beside a defect: in our first 450 or so defects, r²SCAN's hole added 0.4 to 1.0 eV at a hydroxyl, and took 0.3 to 1.0 eV from a metal with trapped electrons, 0.2 ± 0.1 from a hydride's metal and 0.1 ± 0.2 from an O beside a vacancy. Beside a charged defect that was alone, with no free carriers, the shifts would be roughly 0.2 eV higher for each positive charge and lower for each negative one, which can be 100% of them, and that isn't added. The few drawn atoms leave the zero of the shifts with a hole unsure by about 0.04 eV, or 8% of a shift of 0.5 eV. In five defects' cells, a cutoff of 600 eV or four k-points moved r²SCAN's shifts by at most 0.01 eV, or 2% of their mean size. Between gases, such shifts were within about 5% of those of PySCF with all electrons, though each metal had only two or three gases. No larger cell was tried, and no second code has repeated a film.", "lab_check": "Against hydroxyls' measured O 1s shifts in eight crystalline hydroxides and oxyhydroxides, r²SCAN's were 14% (0.16 eV) off on average, mostly too small, which passes our bar of 25%. LAK's and HSE06's were 12% off. In amorphous InGaZnO₄, ZnGa₂O₄ and ZnAl₂O₄, seven separations of O 1s from a metal's line, less the same in that metal's own oxide, were 92% (0.23 eV) off in r²SCAN, which misses that bar, though the sources themselves scatter by 0.1 to 0.3 eV. The shifts of metal–metal bonds in GaSe and InSe had the right sign and were 33% too small, but are too few for a test. No shift at a vacancy or a hydride was checked.", "series": "XPS shifts: oxygen vacancies in amorphous Ga–Zn oxide (Ga:Zn = 2:1)", "cell": {"name": "cell 2, site 126", "atoms_with_no_defect": "Ga48 Zn24 O96", "side_Å": 12.77, "film's_density_g/cm³": 5.08}, "charge": "0", "metals_about_the_vacant_site_in_the_perfect_film": "Ga2Zn2", "atoms_within_4_Å_of_the_defect_or_described_below,_by_their_numbers_in_this_cell,_xyz_in_Å": "the vacant site: 0.00 0.00 0.00; Ga 24: -0.76 1.15 0.24; Ga 8: -0.69 -1.35 -0.43; Zn 54: 1.39 -0.25 1.57; O 127: 2.32 -0.12 -0.10; O 136: 0.39 1.68 1.79; Zn 63: 1.80 0.35 -1.85; O 83: -0.51 2.57 -0.86; O 131: 0.56 -2.70 0.01; O 144: -2.04 -1.89 0.83; O 122: -2.51 1.08 1.04; O 101: 0.32 0.53 -3.05; O 121: 0.55 -1.57 2.70; O 119: -1.46 -2.06 -1.99; Ga 20: -2.91 -0.56 1.76; Zn 48: -1.11 -0.60 -3.35; Ga 43: 0.45 -3.15 1.76; Ga 0: 2.10 2.49 1.75; O 106: 2.93 0.85 2.25; Zn 71: 1.23 3.55 -1.18", "atoms": [{"line": "O 1s of atom 127", "is": "the most changed O within 4 Å", "neighbours_(and_how_many_O_each_metal_has)": "Zn at 1.88 Å (4 O), Zn at 1.91 Å (4 O), Zn at 1.95 Å (5 O)", "from_the_defect_Å": 2.32, "in_the_perfect_film": "Zn at 1.96 Å (5 O), Zn at 1.98 Å (5 O), Ga at 2.00 Å (4 O), Zn at 2.02 Å (4 O)", "moved_from_there_Å": 0.59, "initial-state_shift_in_r²SCAN_eV": -0.97, "of_which_the_change_from_the_perfect_film_eV": -0.34, "shift_with_the_hole_eV": {"r²SCAN": -1.33, "LAK": -1.37, "HSE06": -1.42}}, {"line": "Ga 2p of atom 24", "is": "a metal with a share of the trapped electrons", "neighbours": "O at 1.81, 1.93 and 1.99 Å; nearest metal Ga at 2.59 Å", "from_the_defect_Å": 1.4, "in_the_perfect_film": "O at 1.80, 1.88, 1.88 and 1.90 Å; nearest metal Zn at 3.04 Å", "moved_from_there_Å": 0.54, "s_electrons_gained_in_r²SCAN": 0.09, "initial-state_shift_in_r²SCAN_eV": 0.14, "of_which_the_change_from_the_perfect_film_eV": 0.32, "shift_with_the_hole_eV": {"r²SCAN": -0.36, "LAK": -0.36, "HSE06": -0.38}}, {"line": "Ga 2p of atom 8", "is": "a metal with a share of the trapped electrons", "neighbours": "O at 1.88, 1.89 and 1.92 Å; nearest metal Ga at 2.59 Å", "from_the_defect_Å": 1.58, "in_the_perfect_film": "O at 1.82, 1.83, 1.85 and 1.87 Å; nearest metal Ga at 3.00 Å", "moved_from_there_Å": 0.3, "s_electrons_gained_in_r²SCAN": 0.08, "initial-state_shift_in_r²SCAN_eV": 0.07, "of_which_the_change_from_the_perfect_film_eV": 0.04, "shift_with_the_hole_eV": {"r²SCAN": -0.45, "LAK": -0.45, "HSE06": -0.47}}], "other_atoms_within_4_Å": {"columns": "the atom (and its neighbours), its distance from the defect in Å, its initial-state shift in r²SCAN, and the change in that from the perfect film, in eV", "rows": ["Zn 54 (4 O) 2.11 0.48 0.11", "O 136 (Ga2Zn2, was Ga2Zn) 2.49 0.44 0.28", "Zn 63 (4 O, was 5 O) 2.61 -0.44 -0.01", "O 83 (Ga2Zn) 2.76 -0.58 -0.01", "O 131 (Ga2Zn) 2.76 -0.13 -0.21", "O 144 (Ga3) 2.90 0.18 -0.26", "O 122 (Ga3) 2.93 0.25 -0.17", "O 101 (Zn3) 3.12 -1.12 0.11", "O 121 (Ga2Zn) 3.17 0.58 0.10", "O 119 (Ga3Zn) 3.21 -0.18 -0.25", "Ga 20 (4 O) 3.44 0.12 -0.13", "Zn 48 (4 O) 3.58 -0.39 0.03", "Ga 43 (4 O) 3.64 0.07 -0.07", "Ga 0 (4 O) 3.70 0.04 0.10", "O 106 (Ga2Zn2) 3.80 -0.13 -0.30", "Zn 71 (4 O) 3.94 -0.27 -0.03"]}, "initial-state_shifts_in_r²SCAN_of_the_cell's_95_O": {"mean_change_from_the_perfect_film_of_the_10_within_4_Å_eV": -0.1, "greatest_eV": {"here": 0.91, "at_the_same_sites_in_the_perfect_film": 0.93}, "number_over_+0.8_eV": {"here": 3, "at_the_same_sites_in_the_perfect_film": 3}}, "mean_seconds_for_one_hole_on_16_vCPUs,_with_the_last_two_starting_from_r²SCAN's_orbitals": {"the start in PBEsol": 279, "r²SCAN": 321, "LAK": 363, "HSE06": 3196}, "run_times": ["r²SCAN ground state, with core levels and field gradients, in VASP, 2 runs (167 to 168 atoms): 451 to 1,046 s each on 16 vCPUs (AMD EPYC, Intel Xeon).", "single points with a core hole in r²SCAN, then LAK, then HSE06, in VASP, 3 runs (167 atoms): 3,039 to 4,972 s each on 16 vCPUs (AMD EPYC).", "LAK ground state, with core levels and field gradients, in VASP (167 atoms): 536 s on 16 vCPUs (AMD EPYC).", "HSE06 ground state, with core levels and field gradients, in VASP (167 atoms): 3,087 s on 16 vCPUs (Intel Xeon)."]}